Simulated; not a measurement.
{"formula": "CsLaMnCl6", "space_group": "P312", "property": "refractive index and optical absorption", "method": {"name": "r²SCAN+U+rVV10 by independent particles, moved to HSE06's gap, without excitons, local fields, phonons or spin–orbit coupling", "program": "dft", "known_error": "We have no test on magnets, and in our tests on 54 other crystals with direct gaps over 1.2 eV, it missed the refractive index measured below the gap by 3% on average."}, "notes": ["The onsets share the error of HSE06's gap. We have no test on such salts of divalent manganese, and in our tests on ten ionic halides without moments, to which it gave 4 to 6 eV, HSE06 was 1.1 to 2.6 eV narrower than the measured band gap.", "Coordinates of k are in the reciprocal axes of the conventional cell.", "The remaining notes are on the crystal's structure and ground state.", "In our tests on five chlorides and bromides, the gap in r²SCAN with a U was up to 1.5 eV too narrow.", "r²SCAN+U+rVV10 can choose the wrong magnetic order, or give one to a crystal that really has none."], "caution": "The crystal's structure or ground state is in some doubt; see the notes after the results.", "structure": {"cell": {"a": 6.977, "c": 7.488}, "sites": [["Cs", "1a", 0, 0, 0], ["La", "1d", "1/3", "2/3", 0.5], ["Mn", "1f", "2/3", "1/3", 0.5], ["Cl", "6l", 0.3867, 0.0259, 0.2976]], "relaxed_in": "r²SCAN+U+rVV10 (U = 1.7 eV on Mn)", "starting_structure": "a calculated one from the Alexandria database"}, "values": {"refractive_index_at_long_wavelengths": 1.64, "electronic_permittivity": 2.68, "refractive_index_at_589_nm": 1.66, "refractive_index_at_589_nm_by_polarisation": {"across c": 1.67, "along c": 1.64}, "birefringence_at_long_wavelengths": 0.018, "birefringence_at_589_nm": 0.021, "abbe_number": 41, "onset_of_direct_absorption_at_1_per_μm_eV": 5.36, "onset_above_band_gap_eV": 0.04, "onset_of_direct_absorption_at_10_per_μm_eV": 6.47, "direct_absorption_at_589_nm_per_μm": 0, "efficiency_of_an_ideal_solar_cell_0.5_μm_thick_by_direct_absorption_percent": 0.0}, "ground_state": {"method": "r²SCAN+U+rVV10", "program": "dft", "energy_above_hull_meV_per_atom": 102, "magnetic_order": "ferromagnetic", "kind_of_order_is_decided_in_this_method": false}, "notes_on_the_results": {"notes": ["Every transition is moved up by 1.04 eV, which makes the least direct gap 5.33 eV, as in HSE06. That is also its band gap, to within 0.02 eV.", "The transition across r²SCAN+U+rVV10's least direct gap, at a point near k = (0, 0, 0.16), is weak: its Kane energy 2|p|²/m is 0.04 eV, as a mean over polarisations (0.07 across c and 0.00 along c). That is summed over the 2 transitions within about 0.03 eV of the lowest. The first transition at that point whose mean Kane energy is 1 eV or more lies 1.63 eV higher.", "The polarisations' onsets lie close together: their spread, from where one reaches 1 per μm to where all do, is 0.06 eV.", "Up to 12 eV, the mean ε₂, smoothed by 0.1 eV, has peaks of 0.27 at 5.5 eV, 3.1 at 7.4 eV and 4.7 at 9.4 eV.", "In a magnet one shift for all transitions is crude, and those within an ion's own shell, which colour many such crystals, are missing. r²SCAN+U+rVV10 misplaces the f levels of La, so the transitions from or to them are unreliable.", "The remaining notes are on the crystal's structure and ground state.", "The magnetic order is undecided, since the lowest states are too close to rank with confidence."]}, "run_times": {"this_property": ["HSE06 single point with band energies (9 atoms, 3×3×3 k-mesh, bands at 8 k-points, spin-polarised): 56 s on 16 vCPUs (Intel Xeon).", "r²SCAN+U+rVV10 single point with independent-particle optics (9 atoms, 192 k-points, 113 bands, k·p interpolation between the k-points, spin-polarised): 45 s on 16 vCPUs (Intel Xeon).", "r²SCAN+U+rVV10 single point with independent-particle optics (9 atoms, 192 k-points, 1 k-point for the optics, 43 empty bands, spin-polarised): 46 s on 16 vCPUs (Intel Xeon).", "Together these used 39 vCPU-minutes."]}}